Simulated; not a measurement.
{"formula": "Nb3V4Sn2", "space_group": "P-3m1", "property": "magnetic moments under pressure", "method": {"name": "r²SCAN, from cells of slightly less and more volume with the shape and atoms relaxed, at 0 K", "program": "dft", "known_error": "In our tests of r²SCAN on three strongly magnetic metals, the net moment's fall with pressure was within 12% of the measured one in two of them, but three times too small in YFe₂, and in 29 crystals whose d ln m/d ln V was 1 or more, another meta-GGA found no magnetic order in half, and typically differed by a factor of two in the rest."}, "notes": ["r²SCAN can give V, Cr or Mn moments that are too large, or that the real metal lacks, and may then make it far too soft. In one test, on ten metals in which a third or more of the atoms were of those elements and had at least 1 μB, three bulk moduli were 24 to 43% below the measured ones, and the rest within 18%.", "The values leave out spin–orbit coupling.", "The remaining notes are on the crystal's structure and ground state.", "r²SCAN can give a metal moments that are too large, or that the real one lacks, and can choose the wrong order.", "r²SCAN's large moments on V made several metals' volumes over 5% too large in our tests."], "values": {"log_moment_slope_with_log_volume": 1.98, "hydrostatic_bulk_modulus_GPa": 144}, "structure": {"cell": {"a": 4.55, "c": 8.469}, "sites": [["Nb", "1a", 0, 0, 0], ["Nb", "2d", "1/3", "2/3", 0.4307], ["V", "2c", 0, 0, 0.3388], ["V", "2d", "1/3", "2/3", 0.1027], ["Sn", "2d", "1/3", "2/3", 0.7727]], "relaxed_in": "r²SCAN", "starting_structure": "a calculated one from the Alexandria database"}, "ground_state": {"method": "r²SCAN", "program": "dft", "energy_above_hull_meV_per_atom": 29, "magnetic_order": "antiferromagnetic"}, "notes_on_the_results": {"notes": ["With 2% less and more volume (steps of 0.02 in ln V), and the shape and atoms relaxed, in the same magnetic order, the pressure changes by +3.00 and −2.75 GPa, which is a bulk modulus of 144 GPa. Each 1% of volume changes a by 0.32% and c by 0.35%.", "The integral of the spin density's size, which is 1.11 μB per atom, changes by −4.03% when squeezed and by +3.89% when stretched, so d ln m/d ln V is 1.98."]}, "run_times": {"this_property": ["r²SCAN relaxation in a fixed cell, 5 runs (9 atoms, 726 k-points, spin-polarised): from 27 s to 85 s (both of those: 4 steps) on 16 vCPUs, summing to 3.9 min."]}}